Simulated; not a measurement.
{"material": "amorphous Si₅₁Al₂₇B₂₂ oxynitride with 5% N", "family": "silicate glasses and oxynitrides", "design": {"base": "Si", "second": "B", "second_percent": 22, "third": "Al", "third_percent": 27, "fourth": null, "fourth_percent": 0, "nitrogen": 5}, "nominal_atomic_percent": {"Al": 9.96, "B": 8.11, "N": 3.16, "O": 59.97, "Si": 18.8}, "method": "One cell of this glass, which learned potentials quenched from the melt and DFT then relaxed. One cell's values scatter about the glass's. Springs kept the hot anions from pairing. So fast a quench leaves more disorder than a real glass has, and the composition may really crystallise or unmix. VASP then calculated the cells in r²SCAN+rVV10 at one k-point, without spin. A cell counts as relaxed if no force is over 0.15 eV/Å. A learned potential proposes how the ions follow a strain or a field, and directions in which it slides are pinned. That can leave one cell's modulus a fifth too high. The moduli are Voigt's averages, an upper bound. Neighbours are counted within 1.32 times the cation's usual distance to its three nearest anions, and their means are over the cations. The mean bond length averages each kind of bond's median. The formation energy is from the elements' crystals and molecules, whose runs had their own cutoff and k-meshes, with no correction. The electrons' responses are plain r²SCAN's. The spectrum is of independent electrons on a finer mesh, with the empty bands raised by HSE06's shift. Tauc's line is fitted where α is 30,000 to 200,000 per cm, and no gap is given where it ends well below the cells' lowest transitions. The index is at 633 nm, from ε∞ in a finite field, with that spectrum's dispersion.", "check_against_measurements": {"summary": "Against measurements on dense films and bulk glasses of oxides and oxynitrides, this method's mean error, and its root-mean-square error in a change, were: density 1% low and 5% (45 cases); Young's modulus 18% low and 21% (29 cases); index 1% high and 3% (34 cases); dielectric constant κ 3% low and 37% (76 cases); Tauc gap 13% low and 23% (31 cases, and 1 with no value). Over amorphous materials of all sorts, they were 1% high and 2% for 50 bond lengths, and 1% high and 13% for 53 coordination numbers. No formation energy or thermal conductivity was compared.", "properties": {"density": {"bar": "met", "least_change_taken_as_resolved": "12%"}, "Young's modulus": {"bar": "missed, with an error in a change of 21% (23% among films), against a bar of 11% and 64% for predicting no change", "least_change_taken_as_resolved": "26%"}, "refractive index": {"bar": "missed, with an error in a change of 4.1% among films, against a bar of 3.5% and 19% for predicting no change", "least_change_taken_as_resolved": "7%"}, "dielectric constant κ": {"bar": "missed, with an error in a change of 37% (45% among films), against a bar of 15% and 90% for predicting no change", "least_change_taken_as_resolved": "57%"}, "Tauc gap": {"bar": "missed, with an error in a change of 23%, against a bar of 9% and 39% for predicting no change", "least_change_taken_as_resolved": "26%"}, "mean bond length": {"bar": "missed, with an error in a change of 2.7% among films, against a bar of 2% and 22% for predicting no change", "least_change_taken_as_resolved": "4%"}, "mean coordination number": {"bar": "missed, with an error in a change of 13% (15% among films), against a bar of 10% and 69% for predicting no change", "least_change_taken_as_resolved": "17%"}}}, "atoms_in_the_cell": {"Al": 10, "B": 9, "N": 3, "O": 62, "Si": 19}, "density_g_per_cm3": 2.357, "youngs_modulus_gpa": 70.6, "mean_coordination": 3.842, "mean_bond_length_angstrom": 1.625, "formation_energy_ev_per_atom": -2.789, "static_dielectric_constant": 4.724, "refractive_index": 1.531, "tauc_gap_ev": 6.886, "bulk_modulus_gpa": 44.319, "shear_modulus_gpa": 28.595, "electronic_dielectric_constant": 2.314, "hse06_gap_between_levels_at_gamma_ev": 6.08, "failures": [], "structure_from_the_learned_potential": {"cubic_cell_side_angstrom": 11.087, "positions_angstrom": {"Al": [[9.947, 5.874, 5.332], [5.841, 10.861, 9.451], [6.303, 6.723, 5.453], [10.31, 1.623, 10.168], [8.083, 7.671, 3.068], [3.974, 3.671, 2.29], [1.225, 10.797, 0.671], [3.244, 10.271, 5.457], [1.756, 5.172, 6.692], [3.383, 2.519, 6.471]], "B": [[1.458, 0.102, 3.389], [4.016, 0.502, 7.713], [6.068, 2.242, 5.705], [5.017, 2.312, 9.157], [8.722, 10.685, 8.888], [0.82, 6.595, 3.435], [8.069, 5.1, 4.083], [8.681, 1.071, 1.498], [10.231, 6.251, 8.186]], "N": [[7.815, 2.145, 1.941], [4.92, 6.791, 4.012], [7.92, 6.493, 4.437]], "O": [[6.376, 5.873, 6.96], [9.06, 0.658, 6.913], [10.486, 4.935, 8.609], [6.403, 1.434, 6.788], [7.655, 7.69, 8.595], [5.213, 2.576, 2.805], [6.103, 8.353, 5.982], [0.628, 5.714, 2.392], [4.906, 2.89, 5.713], [9.777, 6.486, 6.942], [4.82, 3.644, 9.357], [8.85, 3.153, 7.591], [8.593, 10.813, 1.531], [0.672, 3.681, 0.768], [0.342, 3.249, 3.406], [6.628, 8.81, 3.421], [8.649, 8.739, 10.817], [4.069, 1.815, 8.196], [9.31, 8.447, 2.223], [10.886, 1.859, 8.493], [5.433, 9.957, 10.848], [8.991, 0.507, 9.794], [3.145, 5.658, 9.609], [3.066, 6.114, 5.773], [2.979, 2.627, 1.296], [10.668, 2.208, 5.78], [9.215, 3.271, 10.274], [9.087, 4.44, 4.61], [1.47, 6.697, 7.482], [4.505, 8.533, 1.789], [10.908, 9.828, 0.51], [3.687, 8.006, 10.493], [5.652, 6.427, 9.522], [9.576, 4.321, 1.783], [6.725, 6.838, 1.932], [9.708, 1.765, 0.842], [7.326, 10.67, 8.33], [7.004, 2.252, 4.682], [2.821, 4.009, 7.529], [2.093, 2.749, 5.348], [7.845, 5.123, 9.01], [0.981, 1.274, 10.894], [3.203, 4.645, 3.531], [0.422, 4.684, 5.682], [1.91, 10.839, 4.488], [7.073, 4.457, 3.174], [9.46, 9.61, 8.527], [10.915, 6.899, 4.289], [4.772, 10.259, 4.653], [3.946, 7.517, 7.916], [2.266, 3.195, 9.882], [2.823, 10.183, 0.554], [10.184, 7.175, 9.206], [4.939, 4.943, 1.471], [3.294, 0.586, 6.551], [7.426, 4.451, 0.603], [5.858, 1.497, 9.753], [7.354, 10.494, 5.429], [0.967, 0.419, 2.292], [4.597, 10.542, 8.245], [2.122, 7.075, 3.58], [2.624, 8.825, 6.099]], "Si": [[7.518, 0.272, 6.775], [8.998, 8.251, 9.297], [9.084, 4.138, 8.857], [8.665, 3.328, 0.867], [0.601, 3.176, 4.996], [6.861, 6.276, 8.438], [5.467, 7.727, 2.745], [6.153, 9.525, 4.933], [6.743, 2.67, 3.14], [4.112, 9.248, 0.348], [9.945, 1.998, 7.206], [1.803, 2.676, 0.239], [3.352, 6.13, 4.094], [4.131, 6.93, 9.412], [9.417, 9.474, 0.978], [0.057, 4.242, 2.145], [3.286, 4.15, 9.132], [6.481, 5.18, 1.657], [2.746, 7.461, 6.854]]}}, "structure_relaxed_by_dft": {"cubic_cell_side_angstrom": 11.087, "positions_angstrom": {"Al": [[9.945, 5.881, 5.328], [5.854, 10.864, 9.467], [6.298, 6.725, 5.455], [10.313, 1.622, 10.169], [8.089, 7.672, 3.08], [3.974, 3.674, 2.283], [1.217, 10.786, 0.658], [3.233, 10.281, 5.456], [1.764, 5.166, 6.683], [3.389, 2.529, 6.486]], "B": [[1.441, 0.105, 3.38], [4.022, 0.502, 7.723], [6.073, 2.261, 5.715], [5.021, 2.319, 9.175], [8.73, 10.68, 8.886], [0.822, 6.596, 3.429], [8.073, 5.097, 4.086], [8.676, 1.066, 1.498], [10.241, 6.255, 8.182]], "N": [[7.813, 2.142, 1.943], [4.922, 6.791, 4.018], [7.923, 6.486, 4.446]], "O": [[6.36, 5.861, 6.955], [9.065, 0.654, 6.917], [10.489, 4.934, 8.611], [6.417, 1.447, 6.796], [7.656, 7.677, 8.581], [5.216, 2.589, 2.805], [6.107, 8.352, 5.992], [0.632, 5.712, 2.388], [4.911, 2.912, 5.733], [9.779, 6.482, 6.938], [4.817, 3.654, 9.372], [8.86, 3.15, 7.585], [8.587, 10.805, 1.525], [0.672, 3.67, 0.765], [0.356, 3.25, 3.403], [6.632, 8.801, 3.436], [8.629, 8.739, 10.807], [4.076, 1.821, 8.203], [9.308, 8.433, 2.209], [10.896, 1.856, 8.495], [5.441, 9.965, 10.865], [9.008, 0.498, 9.792], [3.139, 5.665, 9.626], [3.059, 6.119, 5.767], [2.983, 2.621, 1.295], [10.673, 2.207, 5.775], [9.22, 3.269, 10.268], [9.097, 4.435, 4.603], [1.46, 6.687, 7.476], [4.513, 8.529, 1.796], [10.896, 9.826, 0.485], [3.697, 8.015, 10.5], [5.649, 6.425, 9.521], [9.576, 4.317, 1.784], [6.733, 6.836, 1.938], [9.703, 1.764, 0.835], [7.327, 10.673, 8.335], [7.009, 2.271, 4.686], [2.831, 4.019, 7.535], [2.095, 2.771, 5.37], [7.839, 5.112, 9.001], [0.984, 1.266, 10.89], [3.202, 4.643, 3.525], [0.418, 4.694, 5.677], [1.922, 10.872, 4.475], [7.075, 4.455, 3.163], [9.458, 9.6, 8.518], [10.91, 6.898, 4.278], [4.76, 10.247, 4.648], [3.933, 7.515, 7.92], [2.263, 3.196, 9.882], [2.824, 10.187, 0.564], [10.186, 7.177, 9.206], [4.934, 4.954, 1.473], [3.3, 0.593, 6.554], [7.426, 4.445, 0.598], [5.86, 1.5, 9.774], [7.343, 10.501, 5.436], [0.935, 0.396, 2.281], [4.616, 10.546, 8.251], [2.129, 7.078, 3.569], [2.62, 8.831, 6.098]], "Si": [[7.519, 0.274, 6.785], [8.991, 8.246, 9.291], [9.086, 4.137, 8.854], [8.669, 3.319, 0.862], [0.603, 3.185, 4.996], [6.854, 6.266, 8.433], [5.471, 7.722, 2.749], [6.148, 9.525, 4.939], [6.747, 2.674, 3.141], [4.118, 9.255, 0.361], [9.956, 1.992, 7.203], [1.804, 2.667, 0.237], [3.356, 6.129, 4.09], [4.127, 6.936, 9.418], [9.407, 9.468, 0.968], [0.058, 4.242, 2.14], [3.281, 4.16, 9.138], [6.482, 5.18, 1.649], [2.736, 7.464, 6.853]]}}, "run_times": ["melt and quench on the learned potential PET-MAD-S 1.6 (with VASP's single points, to correct its pressure), 6 runs (98 to 103 atoms): 8,954 to 9,392 s each on 4 vCPUs (AMD EPYC).", "r²SCAN+rVV10 relaxation in VASP, 6 runs (98 to 103 atoms): 364 to 804 s each on 16 vCPUs (AMD EPYC).", "r²SCAN response to a field in VASP, 4 runs (98 to 103 atoms): 1,170 to 1,568 s each on 16 vCPUs (AMD EPYC).", "r²SCAN response to a field in VASP (again, by damped steps, as the Born charges had missed their sum rule), 2 runs (98 to 103 atoms): 1,223 to 2,519 s each on 16 vCPUs (AMD EPYC).", "r²SCAN+rVV10 force constants in VASP, 4 runs (98 to 103 atoms): 471 to 1,087 s each on 16 vCPUs (AMD EPYC).", "r²SCAN+rVV10 elastic constants in VASP, 6 runs (98 to 103 atoms): 653 to 1,033 s each on 16 vCPUs (AMD EPYC, Intel Xeon).", "HSE06 levels in VASP, 4 runs (98 to 103 atoms): 105 to 154 s each on 16 vCPUs (AMD EPYC).", "r²SCAN optical spectrum in VASP, 4 runs (98 to 103 atoms): 371 to 599 s each on 16 vCPUs (AMD EPYC)."]}